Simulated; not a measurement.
{"formula": "LiCrSnS4", "space_group": "Imma", "property": "phonon spectrum", "method": {"name": "harmonic phonons by finite displacements in r²SCAN", "program": "The DFT code for the forces and phonopy 4.13 for the interpolation, with our own scripts for the force constants and sums", "known_error": "In our tests of r²SCAN on magnetic insulators, mostly with a U, the highest optical frequency at Γ, without any longitudinal shift, was typically 1% from the measured one and at worst 35% (17 crystals), and the entropy, which lacks the spins' part, up to 22% too low (4)."}, "notes": ["The force constants are from frozen waves at 5 distinct wavevectors, on a superlattice that is at least 14 Å across.", "The LO–TO splitting is from Born charges and ε∞ found by perturbation theory with PBEsol+U, on the crystal as relaxed in PBEsol+U, with a U of 2.8 eV on Cr, so the longitudinal modes and the highest frequency are less sure than the rest.", "The optical frequencies at Γ are without the shift of the longitudinal modes.", "The sums over the modes are given whether or not the crystal survives to each temperature, and leave out anharmonicity, thermal expansion and the spins' part.", "An instability between the calculated wavevectors could be missed, as could a weak one to a uniform strain.", "The Debye temperature is that of a Debye spectrum with the same mean frequency, and can lie far from the usual one, which rests on the sound waves.", "The dispersion's lines are in the reciprocal axes of the conventional cell, and run from Γ up to the wave that doubles the primitive cell. A point with * is interpolated, which is least sure for the lowest branches, and can make a real mode imaginary. At ζ = 0 the longitudinal modes have their shift for that direction.", "Wavevectors q are in the reciprocal axes of the conventional cell.", "The values leave out spin–orbit coupling.", "The remaining notes are on the crystal's structure and ground state.", "r²SCAN can choose the wrong magnetic order, or give one to a crystal that really has none."], "caution": "The crystal's structure or ground state is in some doubt; see the notes after the results.", "structure": {"cell": {"a": 7.212, "b": 7.449, "c": 10.303}, "sites": [["Li", "4e", 0, 0.25, 0.6358], ["Cr", "4c", 0.25, 0.25, 0.25], ["Sn", "4a", 0, 0, 0], ["S", "8h", 0, 0.0297, 0.2458], ["S", "8i", 0.2453, 0.25, 0.0141]], "relaxed_in": "r²SCAN", "starting_structure": "a calculated one, made by putting other elements into a structure from the Materials Project or the Crystallography Open Database and relaxing it with the learned potential PET-OMat"}, "values": {"has_imaginary_modes": false, "highest_frequency_cm-1": 421, "optical_frequencies_at_gamma_cm-1": [75, 82, 108, 123, 136, 156, 164, 166, 207, 210, 219, 221, 222, 233, 237, 239, 241, 249, 263, 274, 285, 285, 287, 288, 289, 291, 298, 300, 319, 326, 329, 343, 345, 368, 373, 384, 389, 389, 394], "highest_longitudinal_frequency_at_gamma_cm-1": 413, "frequencies_at_zone_boundary_cm-1": {"q = (1/2, 0, 1/2)": [51, 56, 74, 102, 108, 116, 118, 135, 140, 155, 189, 192, 214, 225, 235, 237, 239, 241, 249, 259, 264, 275, 276, 276, 280, 282, 284, 285, 290, 291, 299, 302, 307, 310, 331, 362, 375, 380, 386, 388, 389, 401], "q = (0, 1/2, 1/2)": [51, 55, 80, 88, 97, 111, 140, 145, 150, 160, 179, 211, 221, 223, 233, 244, 246, 250, 253, 256, 258, 260, 261, 272, 276, 277, 280, 284, 286, 288, 295, 301, 312, 313, 340, 359, 367, 370, 383, 385, 400, 421], "q = (0, 0, 1)": [59, 83, 86, 87, 111, 113, 118, 150, 164, 165, 178, 213, 225, 226, 227, 229, 230, 245, 251, 257, 260, 269, 274, 279, 279, 280, 281, 285, 288, 293, 298, 305, 308, 320, 320, 339, 364, 372, 384, 385, 402, 412], "q = (1/2, 1/2, 0)": [69, 69, 87, 87, 116, 116, 138, 138, 155, 155, 192, 192, 217, 217, 229, 229, 252, 252, 255, 255, 268, 268, 270, 270, 276, 276, 279, 279, 291, 291, 310, 310, 323, 323, 326, 326, 373, 373, 381, 381, 406, 406]}, "dispersion_cm-1": {"(ζ, 0, 0)": {"ζ = 0": [0, 0, 0, 75, 82, 110, 123, 136, 156, 166, 166, 207, 210, 219, 221, 222, 233, 237, 239, 241, 249, 270, 274, 285, 287, 288, 289, 291, 298, 300, 302, 319, 326, 329, 343, 345, 373, 384, 389, 389, 390, 394], "ζ = 1/2*": [47, 69, 79, 86, 95, 128, 130, 139, 139, 144, 185, 201, 213, 229, 231, 232, 236, 239, 247, 255, 255, 275, 276, 278, 282, 282, 289, 291, 293, 296, 297, 301, 306, 316, 336, 351, 375, 381, 386, 388, 390, 398], "ζ = 1": [59, 83, 86, 87, 111, 113, 118, 150, 164, 165, 178, 213, 225, 226, 227, 229, 230, 245, 251, 257, 260, 269, 274, 279, 279, 280, 281, 285, 288, 293, 298, 305, 308, 320, 320, 339, 364, 372, 384, 385, 402, 412]}, "(0, ζ, 0)": {"ζ = 0": [0, 0, 0, 75, 83, 108, 134, 136, 156, 164, 166, 207, 210, 219, 221, 222, 233, 237, 239, 249, 255, 263, 274, 285, 287, 288, 289, 291, 298, 300, 306, 319, 326, 329, 343, 345, 368, 373, 384, 389, 394, 413], "ζ = 1/2*": [53, 71, 75, 93, 100, 110, 111, 157, 159, 165, 170, 211, 223, 225, 233, 238, 244, 247, 248, 254, 255, 262, 262, 274, 277, 278, 280, 283, 288, 296, 296, 302, 315, 319, 336, 352, 367, 372, 385, 387, 400, 417], "ζ = 1": [59, 83, 86, 87, 111, 113, 118, 150, 164, 165, 178, 213, 225, 226, 227, 229, 230, 245, 251, 257, 260, 269, 274, 279, 279, 280, 281, 285, 288, 293, 298, 305, 308, 320, 320, 339, 364, 372, 384, 385, 402, 412]}, "(0, 0, ζ)": {"ζ = 0": [0, 0, 0, 75, 82, 108, 123, 136, 163, 164, 166, 207, 210, 219, 221, 222, 233, 237, 241, 249, 252, 263, 274, 285, 285, 287, 288, 289, 291, 298, 308, 319, 326, 329, 343, 348, 368, 373, 389, 389, 394, 406], "ζ = 1/2*": [47, 53, 79, 81, 90, 102, 124, 139, 160, 164, 172, 211, 214, 226, 231, 232, 232, 234, 247, 250, 267, 268, 274, 275, 278, 281, 284, 286, 286, 297, 301, 311, 318, 326, 326, 354, 365, 371, 387, 391, 396, 408], "ζ = 1": [59, 83, 86, 87, 111, 113, 118, 150, 164, 165, 178, 213, 225, 226, 227, 229, 230, 245, 251, 257, 260, 269, 274, 279, 279, 280, 281, 285, 288, 293, 298, 305, 308, 320, 320, 339, 364, 372, 384, 385, 402, 412]}}, "density_of_states": {"bin_width_cm-1": 25, "percent_of_modes": [0, 1, 4, 6, 5, 5, 4, 2, 6, 12, 12, 17, 8, 3, 5, 8, 3]}, "mean_frequency_cm-1": 247, "mean_frequency_by_element_cm-1": {"Li": 340, "Cr": 232, "Sn": 138, "S": 255}, "debye_temperature_of_the_mean_frequency_K": 474, "widest_gap_cm-1": 0, "zero_point_energy_meV_per_atom": 46.0, "vibrational_free_energy_meV_per_atom": {"50 K": 46, "100 K": 44, "200 K": 32, "298 K": 11, "600 K": -95, "1000 K": -293}, "vibrational_entropy_J_per_K_mol_atoms": {"50 K": 1.7, "100 K": 6.2, "200 K": 16.6, "298 K": 24.8, "600 K": 41.0, "1000 K": 53.5}, "isochoric_heat_capacity_J_per_K_mol_atoms": {"50 K": 3.5, "100 K": 10.4, "200 K": 19.0, "298 K": 21.9, "600 K": 24.1, "1000 K": 24.6}, "isochoric_specific_heat_at_298_K_J_per_g_K": 0.501, "mean_on_site_force_constant_N_per_m": {"Li": 49, "Cr": 188, "Sn": 179, "S": 133}, "rms_displacement_along_one_axis_at_298_K_Å": {"Li": 0.123, "Cr": 0.08, "Sn": 0.088, "S": 0.087}, "rms_displacement_along_one_axis_at_0_K_Å": {"Li": 0.088, "Cr": 0.042, "Sn": 0.037, "S": 0.05}, "rms_displacement_by_axis_at_298_K_Å": {"Li": {"a": 0.126, "b": 0.121, "c": 0.122}, "Cr": {"a": 0.078, "b": 0.082, "c": 0.08}, "Sn": {"a": 0.096, "b": 0.082, "c": 0.085}, "S": {"a": 0.087, "b": 0.089, "c": 0.087}}}, "ground_state": {"method": "r²SCAN", "program": "dft", "energy_above_hull_meV_per_atom": 0, "magnetic_order": "antiferromagnetic"}, "notes_on_the_results": {"notes": ["The zone's boundary is listed only where a wave doubles the cell. The softest mode there has 66% of its kinetic energy on Sn and 29% on S, and moves the atoms mostly along b. Sn moves furthest.", "The spectrum has no gap wider than 6 cm⁻¹.", "The forces are those of its calculated antiferromagnetic order at 0 K.", "The remaining notes are on the crystal's structure and ground state.", "Without a U, the gap in r²SCAN of a compound with moments on an open d shell can be several times too narrow."]}, "run_times": {"this_property": ["r²SCAN single point, 65 runs (spin-polarised): from 32 s (28 atoms, 64 k-points) to 4.2 min (56 atoms, 32 k-points) on 16 vCPUs, summing to 2.1 h.", "PBEsol+U single point (28 atoms, 24 k-points, spin-polarised): 40 s on 4 vCPUs (Intel Xeon).", "PBEsol+U single point, 2 runs (28 atoms, spin-polarised): 41 s (72 k-points) and 42 s (96 k-points) on 16 vCPUs (Intel Xeon).", "PBEsol+U relaxation (28 atoms, 36 k-points, spin-polarised, 5 steps): 30 s on 16 vCPUs (Intel Xeon).", "PBEsol+U single point with band energies, 2 runs (28 atoms, 72 k-points, spin-polarised): 48 s (bands at 27 k-points) and 49 s (bands at 70 k-points) on 16 vCPUs (Intel Xeon).", "PBEsol+U DFPT permittivity and Born charges with their ground state (28 atoms, 54 k-points, further k-points of its own for the field's response, spin-polarised): 4.1 min on 16 vCPUs (Intel Xeon).", "phonopy, phonon spectrum and thermal properties from given force constants (14 atoms): 4 s on 4 vCPUs (AMD EPYC).", "phonopy, phonon density of states from given force constants (14 atoms): 2 s on 4 vCPUs (AMD EPYC).", "phonopy, phonon dispersion from given force constants (14 atoms): 1 s on 4 vCPUs (AMD EPYC).", "Together these used 36 vCPU-hours."]}}